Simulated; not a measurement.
{"formula": "Ca3Pd4Ge4", "space_group": "Immm", "property": "Bader charges", "method": {"name": "r²SCAN, with Bader's analysis of the density", "program": "our DFT code", "known_error": "In our tests on over 100 crystals, our DFT code's and VASP's mean charges of an element differed by 0.01 e in the median, and by about 0.3 e at most, in perchlorates, where our DFT code's match a calculation with all the electrons."}, "notes": ["Sites are numbered by element in the order of the structure's list, and are given only where an element's atoms differ by 0.05 e or more.", "A Bader charge is not an oxidation state: in a salt it's usually smaller, and in an alloy it also counts how the atoms share the space.", "Our own script averages the atoms' charges, and gives any maximum of the density on a bond between two like atoms of a non-metal or metalloid to those atoms.", "Electrons between the atoms, as in an electride, count as an atom's unless the density has a maximum there."], "structure": {"cell": {"a": 4.245, "b": 4.28, "c": 24.65}, "sites": [["Ca", "2a", 0, 0, 0], ["Ca", "4j", 0.5, 0, 0.3551], ["Pd", "4i", 0, 0, 0.2492], ["Pd", "4j", 0.5, 0, 0.0978], ["Ge", "4i", 0, 0, 0.4512], ["Ge", "4j", 0.5, 0, 0.1967]], "relaxed_in": "r²SCAN", "starting_structure": "a calculated one from the Open Quantum Materials Database"}, "values": {"mean_charges_e": {"Ca": 1.45, "Pd": -0.78, "Ge": -0.3}, "charges_of_unlike_sites_e": {"Pd1": -0.59, "Pd2": -0.97, "Ge1": -0.58, "Ge2": -0.02}, "mean_basin_volumes_Å3": {"Ca": 14.1, "Pd": 23.5, "Ge": 21.9}}, "ground_state": {"method": "r²SCAN", "program": "our DFT code", "energy_above_hull_meV_per_atom": 26, "magnetic_order": "none"}, "run_times": {"this_property": ["Our DFT code, r²SCAN single point with Bader charges (11 atoms, 400 k-points): 46 s on 4 vCPUs (AMD EPYC)."]}}